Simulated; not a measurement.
{"formula": "La5Ni2Au5", "space_group": "C2/m", "property": "relaxed structure and formation energy", "method": {"name": "r²SCAN", "program": "our DFT code", "known_error": "On alloys and other crystals with few anions or none in our tests, it missed measured formation enthalpies by 0.05 eV per atom and volumes by 1.5% on average. Its competing phases and elements may have used any of our builds. Put on one zero, their energies agreed within 0.13 meV per atom in nine of ten, but about one magnetic run in fifty ended in another state."}, "notes": ["A learned potential took the relaxation's first steps, and DFT finished it. No distortion of lower symmetry was looked for, except any that an order of spins or orbitals brings, so the crystal may be unstable against one.", "The values with spin–orbit coupling rest on a further run, with no atom moved. All the others leave it out. In our tests on six compounds, our DFT code and VASP differed by 0.01 eV per atom on average in the coupling's effect on the formation energy.", "The hull is built from a list of measured and predicted phases of these elements, in the same method. Most of those were relaxed by a learned potential and then loosely by DFT, which in a few left the potential's cell as it was.", "In our tests the cohesive energies of 22 transition metals missed by 0.4 eV per atom on average, and a compound carries its elements' errors in proportion.", "The states at the Fermi level are averaged over about 0.1 eV.", "A label such as La1 counts that element's sites, in the structure's order.", "The formation energy is relative to double hcp La, ferromagnetic fcc Ni and fcc Au.", "Our list of phases has no other structure of this formula, so none was compared."], "values": {"formation_energy_eV_per_atom": -0.725, "energy_above_hull_meV_per_atom": 43, "cohesive_energy_eV_per_atom": 4.56, "band_gap_eV": 0.0, "states_at_fermi_level_per_eV_per_atom": 0.64, "unenhanced_sommerfeld_coefficient_mJ_per_K2_per_mol_of_atoms": 1.52, "density_g_per_cm3": 10.08, "volume_Å3_per_atom": 24.67, "magnetic_order": "none", "formation_energy_with_spin_orbit_eV_per_atom": -0.743, "band_gap_with_spin_orbit_eV": 0.0, "states_at_fermi_level_with_spin_orbit_per_eV_per_atom": 0.64, "dimensions_of_bonding": 3, "is_polar": false, "nearest_neighbours_Å": {"Ni–Au": 2.6, "La–Ni": 2.92, "La–Au": 3.07, "Au–Au": 3.13}, "neighbours": {"La1": "4 Ni at 3.00 Å, 6 Au (2 at 3.27 and 4 at 3.32 Å) and 2 La at 3.88 Å", "La2": "3 Ni (2 at 2.92 and 1 at 3.47 Å), 7 Au at 3.12 to 3.32 Å and 5 La at 3.76 to 4.03 Å", "La3": "7 Au at 3.07 to 3.48 Å, 1 Ni at 3.54 Å and 6 La at 3.76 to 4.06 Å", "Ni": "3 Au (2 at 2.60 and 1 at 2.65 Å) and 6 La (4 at 2.92 to 3.00 and 2 at 3.47 to 3.54 Å)", "Au1": "4 Au (2 at 3.13 and 2 at 3.61 Å) and 8 La (4 at 3.32 and 4 at 3.48 Å)", "Au2": "2 Ni at 2.60 Å (102° apart), 6 La at 3.07 to 3.27 Å and 1 Au at 3.13 Å", "Au3": "1 Ni at 2.65 Å, 7 La at 3.10 to 3.32 Å and 1 Au at 3.61 Å"}, "lowest_mixture_of_other_formulas": [{"formula": "LaAu", "space_group": "Cmcm", "share_of_atoms": 0.567, "formation_energy_eV_per_atom": -0.9, "structure_is_from": "the Materials Project"}, {"formula": "La3Au4", "space_group": "R-3", "share_of_atoms": 0.233, "formation_energy_eV_per_atom": -0.904, "structure_is_by_analogy": true}, {"formula": "LaNi5", "space_group": "P6/mmm", "share_of_atoms": 0.2, "formation_energy_eV_per_atom": -0.235, "structure_is_from": "the Materials Project"}], "energy_above_that_mixture_meV_per_atom": 43}, "structure": {"cell": {"a": 16.739, "b": 4.026, "c": 11.945, "beta": 132.66}, "sites": [["La", "2a", 0, 0, 0], ["La", "4i", 0.1034, 0, 0.4049], ["La", "4i", 0.1949, 0, 0.8116], ["Ni", "4i", 0.3726, 0, 0.7476], ["Au", "2d", 0, 0.5, 0.5], ["Au", "4i", 0.2526, 0, 0.3246], ["Au", "4i", 0.4252, 0, 0.1363]], "relaxed_in": "r²SCAN", "before_relaxation": {"source": "a calculated one from the Alexandria database", "space_group": "C2/m", "cell": {"a": 16.778, "b": 4.09, "c": 11.919, "beta": 132.61}, "sites": [["La", "2a", 0, 0, 0], ["La", "4i", 0.105, 0, 0.4053], ["La", "4i", 0.1946, 0, 0.8117], ["Ni", "4i", 0.3719, 0, 0.7482], ["Au", "2d", 0, 0.5, 0.5], ["Au", "4i", 0.2541, 0, 0.3247], ["Au", "4i", 0.4247, 0, 0.1369]]}}, "notes_on_the_results": {"notes": ["No lower state came from starting with parallel spins."]}, "run_times": {"relaxation_and_ground_state": ["The learned potential PET-OMat, first guess at the structure, which DFT may not use (12 atoms): 7 s on 4 vCPUs (Intel Xeon).", "Our DFT code, r²SCAN single point, 2 runs (12 atoms): 19 s (120 k-points, light settings) and 29 s (40 k-points, spin-polarised) on 4 vCPUs (AMD EPYC).", "Our DFT code, r²SCAN single point, 3 runs (12 atoms): from 13 s (120 k-points, spin-polarised, light settings) to 21 s (288 k-points) on 16 vCPUs (AMD EPYC), summing to 49 s.", "Our DFT code, r²SCAN relaxation (12 atoms, 135 k-points, 5 steps): 21 s on 16 vCPUs (AMD EPYC).", "Our DFT code, r²SCAN single point with band energies (12 atoms, 160 k-points, bands at 214 k-points): 30 s on 16 vCPUs (AMD EPYC).", "Our DFT code, r²SCAN single point with density of states (12 atoms, 81 k-points, 648-point k-mesh for the density of states): 20 s on 16 vCPUs (AMD EPYC).", "Our DFT code, r²SCAN+SOC single point with density of states (12 atoms, 81 k-points, 648-point k-mesh for the density of states): 86 s on 16 vCPUs (AMD EPYC).", "Together these used 59 vCPU-minutes."]}}